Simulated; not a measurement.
{"formula": "Nd3S2Br5", "space_group": "Pnma", "property": "electric field gradients and quadrupole couplings", "method": {"name": "r²SCAN+rVV10", "program": "our DFT code", "known_error": "In our tests on 74 crystals, 83 quadrupole couplings of various elements lay typically 10% from the measured ones, and within 25% four times in five, though small ones can be far off."}, "notes": ["The gradients are for atoms at rest. Vzz is the tensor's principal value of largest size. A coupling is the size of eQVzz/h, for the isotope's tabulated quadrupole moment Q (Stone, IAEA, INDC(NDS)-0833, 2021). A site's number counts its element's sites in the structure's order.", "Any hyperfine field from the 4f moments of Nd is left out.", "The remaining notes are on the crystal's structure and ground state.", "Nd is calculated as trivalent, with its 4f electrons held in the core, so their moment and levels are left out. Its PAW file is pslibrary's, regenerated with an added f projector that was set by agreement with VASP.", "The gap in r²SCAN+rVV10 is usually too narrow, but the 4f levels that are left out, above all Pr's and Tb's, can really lie inside a wide gap, and make the real one narrower still."], "caution": "Some of these results are doubtful; see the notes after them.", "structure": {"cell": {"a": 7.217, "b": 22.469, "c": 6.832}, "sites": [["Nd", "4c", 0.046, 0.25, 0.0556], ["Nd", "8d", 0.1202, 0.1028, 0.4457], ["S", "8d", 0.1667, 0.6741, 0.694], ["Br", "4c", 0.1685, 0.25, 0.6332], ["Br", "8d", 0.0191, 0.6192, 0.1482], ["Br", "8d", 0.182, 0.5197, 0.6641]], "relaxed_in": "r²SCAN+rVV10", "starting_structure": "a calculated one from the Materials Project"}, "values": {"sites": {"Nd1": {"Vzz_1e21_V_per_m2": null}, "Nd2": {"Vzz_1e21_V_per_m2": null}, "S": {"Vzz_1e21_V_per_m2": 1.56, "asymmetry": 0.44, "isotope": "33S", "quadrupole_coupling_size_MHz": 2.62, "highest_NQR_line_MHz": 1.35}, "Br1": {"Vzz_1e21_V_per_m2": 9.25, "asymmetry": 0.4, "Vzz_axis": "at 16° to its shortest bond (to Nd)", "isotope": "79Br", "quadrupole_coupling_size_MHz": 69.1, "highest_NQR_line_MHz": 35.4}, "Br2": {"Vzz_1e21_V_per_m2": 11.7, "asymmetry": 0.92, "Vzz_axis": "at 15° to its shortest bond (to Nd)", "isotope": "79Br", "quadrupole_coupling_size_MHz": 87.2, "highest_NQR_line_MHz": 49.4}, "Br3": {"Vzz_1e21_V_per_m2": -15.1, "asymmetry": 0.58, "Vzz_axis": "at 86° to its shortest bond (to Nd)", "isotope": "79Br", "quadrupole_coupling_size_MHz": 112, "highest_NQR_line_MHz": 59.3}}}, "ground_state": {"method": "r²SCAN+rVV10", "program": "our DFT code", "energy_above_hull_meV_per_atom": 0, "magnetic_order_without_4f_moments": "none"}, "notes_on_the_results": {"notes": ["In 10²¹ V/m², Vzz comes out as −6.73 (asymmetry 0.52) at Nd1 and +9.13 (asymmetry 0.58) at Nd2. That isn't given as a value, since the 4f electrons are frozen as a round shell, which leaves out their own gradient.", "By Löwdin's projections, Br1's p orbital along the axis of Vzz holds 1.74 electrons, and the two across it 1.85 each on average; Br2's p orbital along the axis of Vzz holds 1.72 electrons, and the two across it 1.85 each on average; Br3's p orbital along the axis of Vzz holds 1.90 electrons, and the two across it 1.76 each on average. These counts move charge from anions to cations, so they compare only between sites with like neighbours, and to about 0.03 electron. In our tests an imbalance of under 0.2 electron followed the gradient poorly.", "Where the asymmetry is near 1, Vzz's sign and axis say little."]}, "run_times": {"this_property": ["Our DFT code, r²SCAN+rVV10 single point with electric field gradients (40 atoms, 40 k-points): 25 s on 16 vCPUs (AMD EPYC).", "Our DFT code, r²SCAN+rVV10 single point (40 atoms, 40 k-points): 45 s on 16 vCPUs (AMD EPYC).", "Together these used 19 vCPU-minutes."]}}